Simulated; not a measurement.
{"formula": "C22H36MnN6O12", "space_group": "P-1", "property": "band gap", "method": {"name": "HSE06, without phonons or spin–orbit coupling", "program": "dft", "known_error": "In our tests on eight chalcogenides of divalent manganese, HSE06 missed the measured gap by 0.3 eV on average, and was about 1 eV too narrow in the one oxide."}, "notes": ["Excitations within a partly filled d shell can absorb light far below this gap.", "Coordinates of k are in the reciprocal axes of the conventional cell.", "The remaining notes are on the crystal's structure and ground state.", "r²SCAN+rVV10 can choose the wrong magnetic order, or give one to a crystal that really has none."], "caution": "The crystal's structure or ground state is in some doubt; see the notes after the results.", "values": {"band_gap_eV": 3.37, "gap_type": "direct", "valence_top_at": "zone-boundary point k = (0, 0, 0.5)", "conduction_bottom_at": "zone-boundary point k = (0, 0, 0.5)", "least_direct_gap_eV": 3.37}, "structure": {"cell": {"a": 7.107, "b": 9.348, "c": 10.967, "alpha": 75.06, "beta": 84.69, "gamma": 68.15}, "sites": [["N", "2i", 0.1483, 0.7436, 0.0454], ["N", "2i", 0.3137, 0.486, 0.1025], ["N", "2i", 0.3805, 0.0186, 0.6282], ["H", "2i", 0.0135, 0.6468, 0.3359], ["H", "2i", 0.0636, 0.0955, 0.6286], ["H", "2i", 0.0996, 0.5657, 0.5609], ["H", "2i", 0.0721, 0.5941, 0.7751], ["H", "2i", 0.178, 0.1089, 0.4764], ["H", "2i", 0.2104, 0.7075, 0.4925], ["H", "2i", 0.1913, 0.9205, 0.5761], ["H", "2i", 0.1971, 0.4553, 0.364], ["H", "2i", 0.2778, 0.7629, 0.2536], ["H", "2i", 0.3183, 0.1025, 0.9334], ["H", "2i", 0.3231, 0.24, 0.6678], ["H", "2i", 0.3603, 0.5039, 0.5293], ["H", "2i", 0.4037, 0.9161, 0.9531], ["H", "2i", 0.4066, 0.3774, 0.1595], ["H", "2i", 0.3806, 0.1133, 0.2519], ["H", "2i", 0.4265, 0.2203, 0.5155], ["H", "2i", 0.466, 0.5698, 0.2831], ["H", "2i", 0.4184, 0.8773, 0.3477], ["Mn", "1a", 0, 0, 0], ["C", "2i", 0.0146, 0.7822, 0.8383], ["C", "2i", 0.1324, 0.6773, 0.9508], ["C", "2i", 0.172, 0.5785, 0.3631], ["C", "2i", 0.1922, 0.0374, 0.5735], ["C", "2i", 0.2128, 0.5897, 0.4933], ["C", "2i", 0.2356, 0.5147, 0.9859], ["C", "2i", 0.259, 0.6251, 0.1358], ["C", "2i", 0.2622, 0.3876, 0.9217], ["C", "2i", 0.3057, 0.638, 0.2603], ["C", "2i", 0.4295, 0.1591, 0.615], ["C", "2i", 0.4862, 0.8832, 0.7074], ["O", "2i", -0.0083, 0.7194, 0.7505], ["O", "2i", 0.0633, 0.0729, 0.1696], ["O", "2i", 0.1795, 0.4291, 0.8144], ["O", "2i", 0.2882, 0.0122, 0.9201], ["O", "2i", 0.3622, 0.2472, 0.9782], ["O", "2i", 0.4442, 0.7612, 0.733]], "relaxed_in": "r²SCAN+rVV10", "starting_structure": "a measured one from the Crystallography Open Database"}, "ground_state": {"method": "r²SCAN+rVV10", "program": "dft", "energy_above_hull_meV_per_atom": 125, "band_gap_eV": 1.66, "magnetic_order": "ferromagnetic", "kind_of_order_is_decided_in_this_method": false}, "notes_on_the_results": {"notes": ["Both edges belong to the majority spin.", "The valence bands are as high at the zone-boundary point k = (0.5, 0, 0), to within 0.01 eV.", "The remaining notes are on the crystal's structure and ground state.", "Its volume ends 8% smaller than in the measured structure from which it began. The calculation leaves out thermal and zero-point expansion.", "The magnetic order is undecided, since the lowest states are too close to rank with confidence. The spins lie 7.1 Å or more apart and hardly couple, so they would be paramagnetic at all but the lowest temperatures."]}, "run_times": {"this_property": ["HSE06 single point with band energies (77 atoms, 18 k-points, bands at 6 k-points, spin-polarised): 2.0 min on 32 vCPUs (Intel Xeon)."]}}